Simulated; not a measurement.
{"formula": "La6UO12", "space_group": "R-3", "property": "effective masses", "method": {"name": "r²SCAN without spin–orbit coupling or phonons, as the bare bands' conductivity masses, averaged over each edge's carriers at 300 K", "program": "The DFT code and BoltzTraP2 26.3.1"}, "notes": ["A carrier's mass is the harmonic mean over directions.", "The distance to the next band is the least at one k-point, among the states within 0.1 eV of the edge.", "A density-of-states mass gives the effective density of states at 300 K, and can lie under the conductivity mass where a band isn't parabolic.", "Values are capped at 50 mₑ. A heavier mass is only rough, and the interpolation's noise can make it far too light.", "In reality an actinide's 5f bands are much changed by spin–orbit coupling and by correlation, which are left out, so the figures for any edge that is made of them are only a rough guide.", "Coordinates of k are in the reciprocal axes of the conventional cell.", "The remaining notes are on the crystal's structure and ground state.", "Where empty 5f levels set the gap, that in r²SCAN can be far narrower than a hybrid functional's, and we haven't tested it against measurement.", "With spin–orbit coupling a gap in r²SCAN is usually too narrow, so it needn't be nearer the real one than the gap without."], "caution": "Some of these results are doubtful; see the notes after them.", "structure": {"cell": {"a": 10.479, "c": 9.994}, "sites": [["La", "18f", 0.0437, 0.2533, 0.6465], ["U", "3a", 0, 0, 0], ["O", "18f", 0.0351, 0.2255, 0.4025], ["O", "18f", 0.0404, 0.1892, 0.8934]], "relaxed_in": "r²SCAN", "starting_structure": "a calculated one from the Materials Project"}, "values": {"electron_mass_mₑ": "over 50", "electron_masses_by_direction_mₑ": {"in the ab plane": "over 50", "along c": "over 50"}, "electron_density_of_states_mass_mₑ": 24, "effective_density_of_conduction_states_at_300_K_per_cm3": 2.9e+21, "conduction_bottom_at": "zone-boundary point k = (0, 1, 0.5)", "distance_to_the_next_conduction_band_eV": 0.69, "hole_mass_mₑ": 5.9, "hole_masses_by_direction_mₑ": {"in the ab plane": 4.2, "along c": 29}, "hole_density_of_states_mass_mₑ": 19, "effective_density_of_valence_states_at_300_K_per_cm3": 2e+21, "valence_top_at": "near k = (0.78, −0.49, 0.3)", "distance_to_the_next_valence_band_eV": 0.0}, "ground_state": {"method": "r²SCAN", "program": "dft", "energy_above_hull_meV_per_atom": 0, "magnetic_order": "none"}, "notes_on_the_results": {"notes": ["Electrons, whose edge lies at the zone-boundary point k = (0, 1, 0.5): 200 mₑ in the ab plane and 240 along c, with a harmonic mean of 210. Their density-of-states mass, with all bands and valleys, is 23.8 mₑ. At the edge's own wavevector, the next band lies 0.72 eV higher. Among the states within 0.1 eV of the edge, that vertical distance falls to about 0.69 eV."], "on_the_method": {"known_error": "We have no test on bands as narrow as its electrons' and holes', whose masses depend strongly on the functional, and whose real carriers often hop as small polarons."}}, "run_times": {"this_property": ["r²SCAN single point with band energies, 5 runs (19 atoms, 54 k-points): from 8 s (bands at 32 k-points) to 35 s (bands at 320 k-points) on 16 vCPUs (AMD EPYC), summing to 2.0 min.", "r²SCAN single point with band energies (19 atoms, 54 k-points, bands at 1 k-point): 15 s on 4 vCPUs (AMD EPYC).", "BoltzTraP2, band interpolation and Boltzmann transport (19 atoms, 8 bands, 485 irreducible k-points): 3 s on 4 vCPUs (AMD EPYC).", "Together these used 33 vCPU-minutes."]}}